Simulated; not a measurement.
{"title": "A matched pair for the selective deposition of Co: CoCp₂, with BuSH as the inhibitor, on Cu(111) and on SiOCH", "precursor": "CoCp₂ [bis(cyclopentadienyl)cobalt]", "inhibitor": "BuSH [butanethiol]", "co-reactant": "H₂ [hydrogen]", "series": ["Selective deposition: each precursor, after BuSH [butanethiol], on two surfaces. The first is bare Cu(111), and the second is methylated amorphous SiO₂ (a model of SiOCH), with 2.8 Si–CH₃ and 1.4 OH per nm²", "Selective deposition: CoCp₂ [bis(cyclopentadienyl)cobalt], after each inhibitor, on two surfaces. The first is bare Cu(111), and the second is methylated amorphous SiO₂ (a model of SiOCH), with 2.8 Si–CH₃ and 1.4 OH per nm²"], "method": "Plane-wave PAW DFT, on periodic slabs. Learned potentials quenched any glass and proposed the poses and paths, and r²SCAN+rVV10 refined the lowest, so it gives the structures, bond lengths and charges. The other functionals' energies are single points on those structures, with hybrids only where the slab has a gap. A lower pose or path may exist, and only a few sorts of first reaction were searched. On a layer those were up to three sorts at what is left of the surface, and one attack on the inhibitor.", "known_errors": "Such calculations failed our test of whether they predict a measured selectivity. A kinetic rule, which we fixed beforehand, turned their energies into a call of growth on one surface, on the other, or with no selectivity. It was right for 22 of 50 published cases (44%), where always saying “no selectivity” is right for 25. Of the 25 selective cases it got 6 and had 3 backwards, and it called 9 of the other 25 selective. Where all the functionals agreed it was right for 19 of 38. On 24 further cases it got 11, as does that same guess. This tests the slabs, the energies and that rule together, and says nothing of any one energy's accuracy. The simpler comparisons of rates that are given here weren't tested themselves, and neither they nor the methods' agreement should be read as a forecast of whether or where a film grows. Each surface is one small, ideal patch, which is taken to stay as it is. A rate is that of the most reactive site that was found, however scarce, so a face with few such sites can seem as reactive as one with many. Steps, grain boundaries, dirt, later reactions, the precursor's decomposition in the gas and the growth of nuclei are left out, so a ratio of first steps' rates isn't a film's selectivity. This method's transition states missed our check against measurements: r²SCAN+rVV10 put 18 of 19, mostly of small molecules on silicon and metals, lower against the gas than experiments do, and was off by 0.38 eV on average (76% of their mean size, or 3.7 decades in a rate at 250 °C), and rev-vdW-DF2 by 0.30 eV (59%). A second check judged r²SCAN+rVV10's mean errors by pass marks that we fixed beforehand. Its measurements are mostly of small molecules, and its desorptions mostly of weakly bound ones, near 200 K. The 55 free-energy barriers to desorption from metals were 22% off, mostly too high, which passes, but is no better than guessing one value for all (rev-vdW-DF2 was 30% off, mostly too low, and misses). Without Au and Ag r²SCAN+rVV10's error is 32%, which would miss. The 31 on bare oxides and graphite were 18% off, which passes (rev-vdW-DF2 was 29% off, and misses). The 20 prefactors of desorption were 1.5 decades off, mostly too high, which only just passes, but is no better than guessing one value for all. The 16 free-energy barriers to a first reaction on metals were 26% off, mostly too low, which misses (rev-vdW-DF2 was 26% off, mostly too low, and misses). The 14 free-energy barriers to a layer's decomposition on metals were 51% off, mostly too high, which misses, and is no better than guessing one value for all (rev-vdW-DF2 was 50% off, and misses). The worst was four times too high, in a perfect layer that left its fragments no free site, and 3 more layers gave no value. The 10 chances that a precursor reacts at a collision were 4.2 decades off, too high in 8, which misses, and is no better than guessing one value for all (rev-vdW-DF2 was 4.0 decades off, too high in 8, and misses). About half of those references are our estimates from the dose that saturates a face, whereas the calculation is for its best site. The 12 chances that H₂ or CH₄ reacts at a collision with a metal were 1.6 decades off, too high in 12, which passes (rev-vdW-DF2 was 1.0 decades off, too high in 10, and passes). The 43 full layers' densities were 27% off, which misses. On metals the outcome was right for 42 of 43 molecules that react on heating, and 18 of 27 that leave whole, which misses. Another 5 of its slowest cases hadn't ended. No rate was checked for a precursor of Mo, Ru or Hf, on a native oxide, or for any precursor on a layer. The SiOCH slab may not be in its lowest form. ", "definitions": "Energies are electronic ones, in eV, with no zero-point term. A binding energy, a top and a reaction energy count from the surface and the molecule apart, and are negative where they lie lower. A reaction's top is its highest saddle, or what stands in for one, and its products may lie higher still. Its barrier is that top above the whole molecule's bound state, as it's given. No barrier was searched between that state and the gas or a path's start, so the desorption barrier is taken as the binding's size. A reaction's values are those of the site where its path was followed, and its product may lie lower at another. A table of the fastest reaction's rates takes each method's own fastest at each temperature. But on a layer each reaction's way in from the gas was followed too, and gives the top where it's the harder step. A layer's loss counts from the intact layer, with any co-reactant apart. It's that of one of the better-held molecules, so a weaker one may go sooner, and the last ones later. A method that has no value for it is given r²SCAN+rVV10's in the fates. Those and the uptakes are a freshly dosed layer's, before any co-reactant. A star marks what is bound to the surface, and ·H a molecule or ligand that has taken up a hydrogen.", "rates": {"about": "Rates are by transition-state theory, from each named method's energies on r²SCAN+rVV10's structures, with a value for each temperature. The spread is the range of the methods' logarithms. rev-vdW-DF2 and optB88-vdW are close kin, so their agreement shows little. Gases are ideal, with their translation, rigid rotation, symmetry number and spin. Calculated vibrations are r²SCAN+rVV10's harmonic ones, of the whole molecule and of the surface's light atoms that it engages. A small imaginary one counts as real, and any under 50 cm⁻¹ is raised to that. Estimated vibrations come from a rule of ours, which turns a gas's rigid motions into soft vibrations and is fitted to calculated ones, so their prefactors are only typical ones. On 919 calculated states, most of them outside that fit, it misses the free energy's thermal part by 12% on average (about 13-fold in a rate at 280 °C), and by far more with bulky ligands, so it's shifted to match a like calculated state where there is one. For a bulky precursor that is bonded or reacting on an insulator's layer, that shift instead comes from fits of ours to how tightly its structure is held, made on about 4,000 calculated states. With each face left out in turn, they miss those states' thermal part by 5% on average (about threefold in a rate at 250 °C). They're less sure in the most crowded states, and at a top that is no saddle. On a conductor's layer the same fits are used, and are less sure, since they were made on insulators. They're corrected there by half of their mean miss on the clean face, for that precursor or else for others. Every site is taken to cover 0.2 nm², to match the calculated one, to ignore its neighbours and to trap each molecule that strikes it while it's empty. Desorption follows from that by detailed balance. “At once” marks a constant over kT/h, about 10¹³ s⁻¹, where this theory fails and no spread is given. A reaction's rate is how fast an unreacted site is converted for good, if that were its only reaction. A product can fall back until its by-product leaves, or until a further step uses it up, which is assumed to take a second. Only the time that a site spends unreacted is counted, so a rate can exceed that step's. A layer's group that leaves as a molecule counts as lost only once it's in the gas. An H atom that splits off an arriving molecule on a metal is assumed not to return. The rate includes the wait for a molecule, so it can't exceed the collisions, and methods that all reach that limit may still differ on the barrier. Tunnelling, other conformers and a weakly bound molecule's free gliding are left out, so the spread isn't the whole error. These are single steps on an ideal face, and not rates of growth.", "celsius": [150, 250, 350], "pressures_Pa": {"precursor": 10, "inhibitor": 100, "co-reactant": 100}}, "surfaces": {"Cu(111)": {"is": "bare Cu(111)", "work_function_eV": {"r²SCAN+rVV10": 4.93}}, "SiOCH": {"is": "methylated amorphous SiO₂ (a model of SiOCH), with 2.8 Si–CH₃ and 1.4 OH per nm²", "note": "This is one patch of 1.5 nm² of one glass, whose sites differ from each other and from other patches'. It has strained small rings, and hollows about 5 Å deep. Its methyls are all on top, where a real low-k film also has them inside, and often pores.", "slab's_band_edges_from_the_vacuum_eV": {"r²SCAN+rVV10": {"highest_filled": -7.73, "lowest_empty": -1.43}, "HSE06-D3(BJ)": {"highest_filled": -8.57, "lowest_empty": -1.24}}}}, "precursor_on_the_clean_surfaces": {"Cu(111)": {"cell": "0.88 nm², 64 atoms before the gas, 4×4 k-points and 510 eV", "whole_molecule": {"held_by": "no bond or hydrogen bond, going by distances", "shortest_distances_Å": {"its C to the face's Cu": 2.84}, "bader_charge_of_the_bound_molecule_e": 0.29, "binding_energy_eV": {"r²SCAN+rVV10": -1.14, "rev-vdW-DF2": -1.07, "optB88-vdW": -1.14, "spread": "0.07 eV (6%)"}, "vibrations": "calculated", "desorption": {"log10_prefactor_per_second_at_250_C": 17.0, "log10_rate_constant_per_second": {"r²SCAN+rVV10": [4.9, 7.2, 8.8], "rev-vdW-DF2": [5.7, 7.9, 9.3], "optB88-vdW": [4.9, 7.2, 8.8], "spread": [0.8, 0.7, 0.5]}}}, "fastest_reaction_by_r²SCAN+rVV10_at_250_C": {"equation": "CoCp₂ → C₁₀H₉Co* + H*, by C–H scission", "doubts": ["Some of these results are doubtful; see the notes after them."], "sort": "scission of one of its C–H bonds", "lengths_at_its_top_Å": {"C–H, parting": 1.6}, "bader_charge_of_the_gas's_atoms_at_its_end_e": -0.29, "reaction_energy_eV": {"r²SCAN+rVV10": -1.13, "rev-vdW-DF2": -0.85, "optB88-vdW": -0.84, "spread": "0.29 eV (26%)"}, "vibrations": "calculated", "log10_prefactor_per_second_at_250_C": 11.8, "notes_on_the_results": {"doubts": ["By r²SCAN+rVV10 at 250 °C its H could return within a second, so its rate holds only if that H is carried off.", "Its reaction energy is that of a lower form of the product, to which no way was calculated."]}}, "other_reactions": [{"equation": "CoCp₂ → Co(C₅H₅)* + C₅H₅*", "doubts": ["Some of these results are doubtful; see the notes after them."], "r²SCAN+rVV10": {"reaction_energy_eV": -1.71}, "notes_on_the_results": {"doubts": ["Its saddle is DFT's version of a proposed path's top, and wasn't joined to the reactants and the product, so a higher one may lie on the way.", "On its path the molecule comes near its periodic image, so the values include that contact."]}}, {"equation": "CoCp₂ → CoC₅H₅* + C₅H₅*", "no_result": "DFT followed it, but its top, its product or its rate was unsound, so its values are left out. As calculated it wasn't clearly faster than those that are given, though it might be."}]}, "SiOCH": {"cell": "1.45 nm², 109 atoms before the gas, 1×1 k-points and 540 eV", "whole_molecule": {"held_by": "no bond or hydrogen bond, going by distances", "shortest_distances_Å": {"its Co to the face's H": 2.72}, "bader_charge_of_the_bound_molecule_e": 0.03, "binding_energy_eV": {"r²SCAN+rVV10": -0.69, "rev-vdW-DF2": -0.6, "optB88-vdW": -0.83, "HSE06-D3(BJ)": -0.74, "spread": "0.23 eV (33%)"}, "vibrations": "calculated", "desorption": {"log10_prefactor_per_second_at_250_C": 17.1, "log10_rate_constant_per_second": {"r²SCAN+rVV10": [10.3, 11.6, 12.5], "rev-vdW-DF2": [11.4, 12.5, "at once"], "optB88-vdW": [8.7, 10.3, 11.4], "HSE06-D3(BJ)": [9.7, 11.2, 12.1], "spread": [2.7, 2.2, null]}}}, "fastest_reaction_by_r²SCAN+rVV10_at_250_C": {"equation": "O–H* + CoCp₂ → O–Co(C₅H₅)* + CpH", "doubts": ["Some of these results are doubtful; see the notes after them."], "sort": "exchange of its C₅H₅ with the face's O–H", "lengths_at_its_top_Å": {"O–H, parting": 0.97, "H–C, forming": 1.96, "Co–O, forming": 2.51}, "reaction_energy_with_the_by_product_in_the_gas_eV": {"r²SCAN+rVV10": 0.81, "rev-vdW-DF2": 1.31, "optB88-vdW": 1.03, "HSE06-D3(BJ)": 0.22, "spread": "1.09 eV (135%)"}, "the_same_with_the_product_settled_to_a_lower_form_which_the_rates_do_not_use_eV": {"r²SCAN+rVV10": 0.68, "rev-vdW-DF2": 1.2, "optB88-vdW": 0.87, "HSE06-D3(BJ)": 0.08, "spread": "1.12 eV (165%)"}, "desorption_barrier_of_the_by_product_eV": {"r²SCAN+rVV10": 1.24, "rev-vdW-DF2": 1.6, "optB88-vdW": 1.68, "HSE06-D3(BJ)": 0.57, "spread": "1.11 eV (90%)"}, "vibrations": "calculated", "log10_prefactor_per_second_at_250_C": 13.0, "notes_on_the_results": {"doubts": ["The total spin changes on its way, and that crossing wasn't calculated."]}}}}, "inhibitor_on_the_clean_surfaces": {"Cu(111)": {"cell": "0.88 nm², 64 atoms before the gas, 4×4 k-points and 510 eV", "whole_molecule": {"held_by": "1 bond between its S and the face's Cu", "shortest_distances_Å": {"its S to the face's Cu": 2.34}, "bader_charge_of_the_bound_molecule_e": 0.05, "binding_energy_eV": {"r²SCAN+rVV10": -1.14, "rev-vdW-DF2": -0.9, "optB88-vdW": -1.0, "spread": "0.24 eV (21%)"}, "vibrations": "calculated", "desorption": {"log10_prefactor_per_second_at_250_C": 17.3, "log10_rate_constant_per_second": {"r²SCAN+rVV10": [4.6, 7.0, 8.7], "rev-vdW-DF2": [7.4, 9.3, 10.6], "optB88-vdW": [6.3, 8.4, 9.9], "spread": [2.8, 2.3, 1.9]}}}, "fastest_reaction_by_r²SCAN+rVV10_at_250_C": {"equation": "BuSH → SBu* + H*, by S–H scission", "doubts": ["Some of these results are doubtful; see the notes after them."], "sort": "scission of its S–H bond", "lengths_at_its_top_Å": {"S–H, parting": 1.67}, "bader_charge_of_the_gas's_atoms_at_its_end_e": -0.68, "reaction_energy_eV": {"r²SCAN+rVV10": -1.89, "rev-vdW-DF2": -1.42, "optB88-vdW": -1.44, "spread": "0.47 eV (25%)"}, "vibrations": "calculated", "log10_prefactor_per_second_at_250_C": 13.1, "notes_on_the_results": {"doubts": ["Its reaction energy is that of a lower form of the product, to which no way was calculated."]}}, "other_reactions": [{"equation": "BuSH → SH* + C₄H₉*", "doubts": ["Some of these results are doubtful; see the notes after them."], "r²SCAN+rVV10": {"reaction_energy_eV": -1.34}, "notes_on_the_results": {"doubts": ["At 250 °C its product mostly falls back.", "Its reaction energy is that of a lower form of the product, to which no way was calculated."]}}]}, "SiOCH": {"cell": "1.45 nm², 109 atoms before the gas, 1×1 k-points and 540 eV", "whole_molecule": {"held_by": "1 hydrogen bond between its S and the face's H and 1 hydrogen bond between its H and the face's O", "shortest_distances_Å": {"its S to the face's H": 2.22, "its H to the face's O": 2.27}, "bader_charge_of_the_bound_molecule_e": 0.06, "binding_energy_eV": {"r²SCAN+rVV10": -0.76, "rev-vdW-DF2": -0.75, "optB88-vdW": -0.96, "HSE06-D3(BJ)": -0.87, "ωB97M-V": -0.77, "spread": "0.21 eV (28%)"}, "vibrations": "calculated", "desorption": {"log10_prefactor_per_second_at_250_C": 16.9, "log10_rate_constant_per_second": {"r²SCAN+rVV10": [9.3, 10.8, 11.7], "rev-vdW-DF2": [9.4, 10.8, 11.8], "optB88-vdW": [6.8, 8.8, 10.1], "HSE06-D3(BJ)": [7.9, 9.6, 10.8], "ωB97M-V": [9.1, 10.6, 11.6], "spread": [2.6, 2.0, 1.7]}}}, "fastest_reaction_by_r²SCAN+rVV10_at_250_C": {"equation": "OH* + BuSH → SBu* + H₂O", "sort": "condensation of its S–H with the face's O–H group", "lengths_at_its_top_Å": {"S–H, parting": 1.76, "Si–O, parting": 1.8, "H–O, forming": 1.11, "Si–S, forming": 2.4}, "reaction_energy_with_the_by_product_in_the_gas_eV": {"r²SCAN+rVV10": 0.29, "rev-vdW-DF2": 0.25, "optB88-vdW": 0.14, "HSE06-D3(BJ)": 0.13, "ωB97M-V": 0.24, "spread": "0.16 eV (55%)"}, "desorption_barrier_of_the_by_product_eV": {"r²SCAN+rVV10": 0.32, "rev-vdW-DF2": 0.26, "optB88-vdW": 0.31, "HSE06-D3(BJ)": 0.26, "ωB97M-V": 0.28, "spread": "0.06 eV (19%)"}, "vibrations": "calculated and estimated", "log10_prefactor_per_second_at_250_C": 11.5}, "other_reactions": [{"equation": "BuSH → SBu* + H*, by S–H scission, opening one of the face's Si–O bonds", "r²SCAN+rVV10": {"reaction_energy_eV": -0.4}, "notes_on_the_results": {"doubts": ["At 250 °C its product mostly falls back."]}}]}}, "inhibitor_layers": {"Cu(111)": {"form": "a layer of C₄H₉S from BuSH, held by S–Cu bonds (BuSH → C₄H₉S* + ½ H₂)", "molecules_in_the_cell": 9, "molecules_per_nm2": 6.1, "height_Å": 7.9, "bonds_to_the_face": {"S–Cu": {"for_each_molecule": 3.0, "mean_Å": 2.31}}, "share_of_the_face_hidden_from_above": 0.97, "widest_opening_from_above_Å": 0.4, "widest_opening_with_one_missing_Å": 2.2, "energy_of_adding_the_first_eV": {"r²SCAN+rVV10": -1.59, "rev-vdW-DF2": -1.2, "optB88-vdW": -1.23, "spread": "0.39 eV (25%)"}, "loss_by_heat": {"equation": "C₄H₉S* → C₄H₉* + S*", "doubts": ["Some of these results are doubtful; see the notes after them."], "reaction_energy_eV": {"r²SCAN+rVV10": 1.39, "rev-vdW-DF2": 1.29, "optB88-vdW": 1.25, "spread": "0.14 eV (10%)"}, "vibrations": "calculated and estimated", "log10_rate_of_crossing_its_top_per_molecule_per_second": {"r²SCAN+rVV10": [-5.1, -1.6, 0.7], "rev-vdW-DF2": [-3.7, -0.5, 1.7], "optB88-vdW": [-3.4, -0.3, 1.9], "spread": [1.7, 1.3, 1.2]}, "notes_on_the_results": {"doubts": ["By r²SCAN+rVV10 at 250 °C its product mostly falls back, so its rate of crossing is an upper limit on its decomposing by this path.", "In C₄H₉S* → C₄H₉* + S* nothing was followed to the gas. Its products lie where the path ended, which may be far above their lowest places. So the molecule may decompose nearly as fast as it crosses that top."]}}, "loss_by_H₂": {"equation": "C₄H₉S* + H₂ → BuSH + H*", "reaction_energy_with_the_by_product_in_the_gas_eV": {"r²SCAN+rVV10": 1.69, "rev-vdW-DF2": 1.47, "optB88-vdW": 1.7, "spread": "0.23 eV (14%)"}, "the_same_with_the_product_settled_to_a_lower_form_which_the_rates_do_not_use_eV": {"r²SCAN+rVV10": 1.4, "rev-vdW-DF2": 1.22, "optB88-vdW": 1.45, "spread": "0.23 eV (16%)"}, "vibrations": "calculated", "notes_on_the_results": {"doubts": ["This is of H₂'s binding. No bound state of the whole molecule was found."]}}}, "SiOCH": {"no_layer": "No layer was built, since by r²SCAN+rVV10 the whole molecule leaves within a second even at 100 °C, and no reaction that was found would leave a lasting product within an hour at 1 kPa and up to 400 °C."}}, "precursor_on_a_full_layer": {"Cu(111)": {"note": "These take the layer as given, though r²SCAN+rVV10 doesn't show it to stay at 350 °C.", "cell": "1.48 nm², with 234 atoms in the slab and its layer, 2×2 k-points and a cutoff of 510 eV", "not_searched": ["The clean face's reaction CoCp₂ → CoC₅H₅* + C₅H₅* wasn't searched here."], "whole_molecule": {"held_by": "no bond or hydrogen bond, going by distances", "shortest_distances_Å": {"its H to an inhibitor's H": 2.23}, "height_of_its_Co_above_the_undisturbed_layer's_highest_heavy_atom_Å": 3.9, "bader_charge_of_the_bound_molecule_e": 0.03, "binding_energy_eV": {"r²SCAN+rVV10": -0.33, "rev-vdW-DF2": -0.32, "optB88-vdW": -0.5, "spread": "0.18 eV (55%)"}, "vibrations": "estimated", "desorption": {"log10_rate_constant_per_second": {"r²SCAN+rVV10": ["at once", "at once", "at once"], "rev-vdW-DF2": ["at once", "at once", "at once"], "optB88-vdW": [11.9, 12.8, "at once"]}}}}}, "precursor_on_a_layer_with_one_molecule_missing": {"Cu(111)": {"note": "These take the layer as given, though r²SCAN+rVV10 doesn't show it to stay at 350 °C.", "cell": "1.48 nm², with 220 atoms in the slab and its layer, 2×2 k-points and a cutoff of 510 eV", "not_searched": ["The clean face's reaction CoCp₂ → CoC₅H₅* + C₅H₅* wasn't searched here."], "whole_molecule": {"held_by": "no bond or hydrogen bond, going by distances", "shortest_distances_Å": {"its C to the face's Cu": 3.0}, "height_of_its_Co_above_the_undisturbed_layer's_highest_heavy_atom_Å": -2.5, "bader_charge_of_the_bound_molecule_e": 0.2, "binding_energy_eV": {"r²SCAN+rVV10": -0.62, "rev-vdW-DF2": -0.4, "optB88-vdW": -0.7, "spread": "0.30 eV (48%)"}, "vibrations": "estimated", "desorption": {"log10_prefactor_per_second_at_250_C": 16.5, "log10_rate_constant_per_second": {"r²SCAN+rVV10": [10.4, 11.6, 12.4], "rev-vdW-DF2": ["at once", "at once", "at once"], "optB88-vdW": [9.5, 10.8, 11.7]}}}, "fastest_reaction_by_r²SCAN+rVV10_at_250_C": {"equation": "CoCp₂ → C₁₀H₉Co* + H*, by C–H scission", "doubts": ["Some of these results are doubtful; see the notes after them."], "sort": "scission of one of its C–H bonds", "lengths_at_its_top_Å": {"C–H, parting": 1.69}, "reaction_energy_eV": {"r²SCAN+rVV10": 0.91, "rev-vdW-DF2": 1.22, "optB88-vdW": 1.05, "spread": "0.31 eV (34%)"}, "vibrations": "estimated", "log10_prefactor_per_second_at_250_C": 9.1, "notes_on_the_results": {"doubts": ["By r²SCAN+rVV10 at 250 °C its H could return within a second, so its rate holds only if that H is carried off."]}}, "other_reactions": [{"equation": "[C₄H₉S]* + CoCp₂ → C₅H₅* + [C₄H₉S]Co(C₅H₅), where the inhibitor's group is in square brackets", "doubts": ["Some of these results are doubtful; see the notes after them."], "r²SCAN+rVV10": {"reaction_energy_with_the_by_product_in_the_gas_eV": 1.93}, "notes_on_the_results": {"doubts": ["Its saddle wasn't followed down to the reactants and the products.", "The surface without what leaves was built afresh from the undisturbed layer, which gave a lower form than the search's own. No path to that form was searched.", "In the learned potential its products didn't keep the equation's bonds while they lay together on the surface, so only their energy apart is given."]}}]}}, "comparison": {"about": "These are calculated steps on ideal slabs, and no forecast of whether or where a film grows, even where the methods agree. A rule that we built on such steps called 22 of 50 published cases of selective deposition rightly (44%), where always saying “no selectivity” gets 25. What follows comes from the same states as the rates above. The precursor's uptake is how often an empty site gains it for at least a second. Where the bound molecule stays that long, every collision is assumed to count, less any that a calculated saddle before that state turns back. Otherwise it's the collisions times the chance of its likeliest reaction that leaves its central atom there. It has a range where a product can fall back or carry that atom off, or where the whole molecule, if it ignored its neighbours, would fill most sites but leaves within a second, as the further step that uses that state up takes a second or no time. Where r²SCAN+rVV10 has a by-product leave within that second, its calculated exit is the further step, and gives no range. By our own criterion the inhibitor stays where a lone molecule takes the layer's form within 100 s at 100 Pa, and then can't return to the gas within a second. A form that loses an H to a metal, or an acidic one to a bare metallic nitride's N or a metal's adsorbed O (whose hop to the metal is assumed), stays instead unless it's over 0.2 eV uphill in free energy, with that H adsorbed or gone as H₂ at 0.1 Pa, and always where we lack the H's energy. The layer is then taken to be complete, unless heat removes one of its molecules, or takes one over the top of a scission on a metal (other than a β hydrogen's), within a second, which may only thin it, and the precursor then has no rate. Nor has it where a form that wouldn't last crosses such a top, or loses one of two fragments other than H, sooner than it returns to the gas. Otherwise, where no form stays the surface is taken to be clean, though a few molecules may still break there, and where only another form does, whose layer wasn't calculated, the precursor has no rate. A layer is full by our own cut-off on what a further molecule gains, and a missing molecule's site is as it was before the inhibitor came. Further bonds, cross-links and reactions of a molecule's leftover ligands are left out, and only a few sorts of loss were searched. A form that has given off a by-product is assumed not to return, though on a hydroxylated oxide it might, by taking a neighbouring OH's proton.", "the_inhibitor's_fate": {"Cu(111)": {"r²SCAN+rVV10": ["stays", "stays", "may decompose"], "rev-vdW-DF2": ["stays", "stays", "may decompose"], "optB88-vdW": ["stays", "stays", "thins or decomposes"]}, "SiOCH": {"r²SCAN+rVV10": ["reacts too slowly to stay", "reacts too slowly to stay", "reacts too slowly to stay"], "rev-vdW-DF2": ["reacts too slowly to stay", "reacts too slowly to stay", "reacts too slowly to stay"], "optB88-vdW": ["reacts too slowly to stay", "reacts too slowly to stay", "reacts too slowly to stay"], "HSE06-D3(BJ)": ["reacts too slowly to stay", "reacts too slowly to stay", "reacts too slowly to stay"], "ωB97M-V": ["reacts too slowly to stay", "reacts too slowly to stay", "reacts too slowly to stay"]}}, "log10_of_the_precursor's_uptake_on_Cu(111)_over_that_on_SiOCH": {"without the inhibitor": {"r²SCAN+rVV10": [7.7, 6.0, 4.8], "rev-vdW-DF2": [10.5, 7.4, 5.4], "optB88-vdW": [6.9, 4.5, 3.0], "spread": [3.6, 2.9, 2.4]}}, "at_250_C": {"the inhibitor": "By r²SCAN+rVV10, on Cu(111) the inhibitor stays, and on SiOCH it reacts too slowly to stay. On Cu(111) heat breaks up a better-held molecule of the layer in very roughly 10^2 s (C₄H₉S* → C₄H₉* + S*, +1.4 eV), though its fragments lie so high, where its path ended, that they would nearly always rejoin. What that leaves can differ from the calculated gap.", "without the inhibitor": "By r²SCAN+rVV10, on Cu(111) the precursor is taken up by reacting (CoCp₂ → C₁₀H₉Co* + H*, by C–H scission), at about 10^1 s⁻¹. On Cu(111) that holds only if the H that it loses doesn't return. On SiOCH the precursor is taken up by reacting (O–H* + CoCp₂ → O–Co(C₅H₅)* + CpH), at about 10^-5 s⁻¹. Its calculated uptake is at least tenfold faster on Cu(111) by all 3 methods."}}, "run_times": {"about": "Measured hours of all the calculations that this pair draws on, most of which other records share. A card is a GPU.", "programs": ["dft", "dft", "PET-MAD-S 1.6.0", "dft-python", "simple-dftd3 1.7"], "r²SCAN+rVV10": {"core_hours": 2615.45, "card_hours": 0.27}, "rev-vdW-DF2": {"core_hours": 186.38}, "optB88-vdW": {"core_hours": 215.15}, "HSE06-D3(BJ)": {"core_hours": 25.59, "card_hours": 0.04}, "ωB97M-V": {"core_hours": 31.68, "card_hours": 0.07}, "searches, and other runs": {"core_hours": 758.77, "card_hours": 0.2}}}